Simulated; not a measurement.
{"formula": "RbTiO(AsO4)", "space_group": "Pna2_1", "property": "the electronic and static permittivities, Born charges and optical vibrations at Γ", "method": {"name": "the dielectric response, starting from the crystal as relaxed in revPBE+D3", "program": "our DFT code", "run_in": "revPBE+D3", "as_run": ["Our DFT code calculated the response to a field and the vibrations at Γ by perturbation theory in revPBE+D3, for the relaxed crystal."], "by_quantity": ["birefringence: revPBE+D3, of the electrons alone, at long wavelengths; in size", "refractive index: revPBE+D3, of the electrons alone, at long wavelengths"], "in_general": "Perturbation theory gives the electronic permittivity and, except in most magnets, the Born charges. Where it can't take the ground state's functional, another stands in. Harmonic vibrations give the ions' part. Against measurements, r²SCAN's electronic permittivity was typically 5% off (HSE06's 2%), at worst 31% high or 66% low, and the top frequency 3%. Across 120 crystals, r²SCAN's static permittivity was typically 4% off below 20, and 21% above. Our DFT code gives the electrons' response and force constants. A repeat uses VASP. Our own scripts take slopes where runs give only forces or Berry phases, impose symmetry and sum rules, find the modes, and apply Gonze and Lee's formulas."}, "notes": ["Our DFT code calculated the response to a field and the vibrations at Γ by perturbation theory in revPBE+D3, for the relaxed crystal."], "values": {"electronic_permittivity": 3.84, "static_permittivity": 24.1, "refractive_index": 1.96, "birefringence": 0.12, "lowest_optical_vibration_at_Γ_in_cm⁻¹": 31, "highest_vibration_at_Γ_without_the_longitudinal_shift_in_cm⁻¹": 898, "highest_vibration_at_Γ_with_the_longitudinal_shift_in_cm⁻¹": 899}, "structure": {"cell": {"a": 13.354, "b": 6.753, "c": 10.77}, "sites": [["Rb", "4a", 0.1103, 0.1944, 0], ["Rb", "4a", 0.1129, 0.7857, 0.2431], ["Ti", "4a", 0.1275, 0.5072, 0.5793], ["Ti", "4a", 0.2458, 0.766, 0.8319], ["As", "4a", 0.0022, 0.3272, 0.324], ["As", "4a", 0.1789, 0.0094, 0.5728], ["O", "4a", 0.0076, 0.5438, 0.6875], ["O", "4a", 0.0127, 0.4937, 0.4399], ["O", "4a", 0.0985, 0.8271, 0.8476], ["O", "4a", 0.1071, 0.1836, 0.3049], ["O", "4a", 0.1043, 0.2077, 0.6062], ["O", "4a", 0.1096, 0.8074, 0.5321], ["O", "4a", 0.2155, 0.5631, 0.6965], ["O", "4a", 0.2184, 0.4489, 0.4473], ["O", "4a", 0.2376, 0.5481, 0.9532], ["O", "4a", 0.2441, 0.4659, 0.1971]], "relaxed_in": "revPBE+D3", "starting_structure": "a measured one from the Crystallography Open Database"}, "notes_on_the_results": {"notes": ["Electronic permittivity ε∞, with the ions held: 3.66 along a, 3.74 along b and 4.13 along c, with a mean of 3.84. Well below the gap and above the vibrations, the mean gives a refractive index of 1.960, and the birefringence is 0.120.", "Born charges in e, as means over directions, with their range over an element's sites: Rb +1.30 to +1.31, Ti +5.70 to +6.06, As +3.88 to +3.97, O −2.83 to −1.96.", "Static permittivity, with the ions free and the cell held: 15.0 along a, 18.9 along b and 38.5 along c, with a mean of 24.1. Of the 20.3 that the ions add to the mean, 2.21 comes from the vibration at 31 cm⁻¹ (kinetic energy 41% O, 28% Rb, 16% As and 14% Ti) and 1.68 from that at 193 cm⁻¹ (47% O, 29% Ti and 21% As). The polar vibrations' mean frequency, weighted by what each adds and taken over inverse squares, is 77 cm⁻¹.", "Optical vibrations at Γ, without the longitudinal shift, run from 31 to 898 cm⁻¹, and number 189. The lowest one's kinetic energy is 41% O, 28% Rb, 16% As and 14% Ti, and the highest one's 86% O and 10% As. With the field that a long polar wave brings, the highest frequency in any direction is 899 cm⁻¹."]}, "run_times": {"this_calculation": ["Our DFT code, revPBE+D3 DFPT Γ-point phonons, permittivity and Born charges with their ground state (64 atoms, 12 k-points, further k-points of its own for the field's response): 12 min on 16 vCPUs (Intel Xeon)."]}}